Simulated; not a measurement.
{"series": "Guests put into the same voids of amorphous W₄N, in which only the guest changes", "guest": "In", "host": "amorphous W₄N", "what": "One extra In atom, put in turn into each cell's roomiest void and the roomiest that lies 4.5 Å or more from that, and the lowest way that was found out of the place in which it comes to rest. That can be the site of a host atom, which it has pushed away. These are single hops, often uphill or with neighbours moving too, and not a path across the film.", "method": "Plane-wave PAW DFT in our DFT code, in neutral cells at the host's own lattice, with a Gaussian smearing of 0.1 eV and no vibrational terms. r²SCAN relaxed the atoms to about 0.025 eV/Å, and ran climbing-image elastic bands to 0.06, at the one k-point (¼, ¼, ¼) and without the program's default test that a top has only one unstable direction. Its energies are single points with a search for lower electronic states, on a shifted 2×2×2 mesh, with a smooth cutoff centred on 510 eV, and are extrapolated to no smearing. PBEsol and RPBE have the same structures, scaled to the host's volume in that functional, with no relaxation or search of their own, so a very low barrier can come out negative. They start from r²SCAN's state, or for a foreign guest from V to Ni afresh, with a moment on it.", "search": "The learned potential PET-MAD-S 1.6 let the guest fall, up to six times, to any lower state that it found within 2 Å or behind a barrier under 0.3 eV. It then pulled it in up to 16 directions until it rested in a well 2 Å or more away, and relaxed up to six of those paths. r²SCAN ran up to four of the lowest. From r²SCAN's start, another learned potential then made bands to up to 32 points around the guest, and r²SCAN ran up to three of the lowest. Where r²SCAN met a lower start, both searches proposed again from there, for up to six rounds in all. r²SCAN's lowest band from the last start that moves the guest 1.8 Å or more is given, with any that ends in a well preferred. In 2 of the voids a like guest's result pointed to a much lower path or site, so its path, or its whole structure with this guest in its place, was tried too, with more rounds from any lower start. ", "definitions": "The solution energy is the cell's with the guest, less the host's and that of an atom of the guest's element. Where the host relaxed to a lower state once the guest was taken out, that state is the reference (host_settled_by_eV). The barrier is the path's top over its start, and the top over the element is the sum of those two. Any settling of the glass along the path counts in its top and end. Where the guest's resting place includes the chief moves of a still lower state, which the same cell reached once a guest was taken out in another run, that one is the reference (host_settled_in_another_run_by_eV). An element's reference is its crystal, relaxed in each functional: body-centred tetragonal In. A rate is (kT/h) exp(−barrier/kT), with that prefactor assumed, for a guest that is already at the start. It ignores the hop back, and so is no rate of diffusion. Neighbours lie within 0.45 Å of the sum of the two covalent radii. Charges and volumes are Bader's, and are null where the program warned of unstable basins at or beside the guest, and for Be, whose charges proved erratic. Moments are Hirshfeld's, and in a host that is otherwise no magnet a small one on the cell alone may be an artefact. atoms_near lists those within 3.6 Å of the guest, by their x, y and z from it in Å. band is at the one k-point, and gives each image's distance of the guest from its start in Å, and its energy in eV. Of the other bands, an unfinished one was usually stopped as too high, so its top is no saddle, and one to no well ends under 0.05 eV below its top. band's_warnings are the program's own codes. estimated_change_at_a_relaxed_volume_eV comes from the pressures and the bulk modulus, and isn't included in any value.", "lab_check": "This missed its check. It rests on three loose measurements of Cu's activation energy, with a mark of 25% on average. The last probably includes the energy of solution, and our mean top over the element is 58% under it. We found no value that we could use for amorphous Ta–N, Ta–Si–N, Ti–Si–N, W–N or a carbide. In 32 scored cases in metallic glasses the same barrier was on average 53% off, and too low in all. So these single hops' barriers and rates shouldn't be taken for those of long-range diffusion. No solution energy was checked.", "known_errors": "Sites differ, so in nitrides and carbides a case's mean solution energy has a standard error of about 0.24 eV (34% of its typical size), and its mean barrier one of 0.23 eV (18%). In other hosts those are 0.16 eV (26%) and 0.18 eV (16%). A missed path leaves a barrier too high, and a missed site leaves a solution energy too high and usually its barrier too low. A settling of the glass that no run exposed counts as binding, and leaves a solution energy too low. The later rounds of the search lowered the first round's top by over 0.1 eV in 161 of 791 voids. In 5% of hops the motion across the top is chiefly the host's, so the barrier of the guest's own step may differ. In 15 cases, a search twice as hard from another seed moved 90 solution energies by a mean of 0.24 eV (31% of their mean size): 22 down and 14 up by over 0.1 eV, and at worst by 2.0. It moved 88 barriers by a mean of 0.29 eV (22% of their mean size): 22 down and 24 up by over 0.1 eV, and at worst by 2.5. It moved those 15 cases' mean barriers by a mean of 0.16 eV (12% of their mean size). Going from the one k-point to the mesh moved 1309 barriers of voids and vacancies by a mean of 0.05 eV (5% of their mean size), and a 3×3×3 mesh then moved 16 voids' barriers by a mean of 0.02 eV (1% of their mean size). VASP's r²SCAN, on the same structures, differed from 23 barriers by a mean of 0.005 eV (0.5% of their mean size). The test of a top's order left 13 voids' barriers unchanged, 12 of them in metallic glasses. Three more, in trial cells of nitrides, gave no comparison, as the repeat found a lower start. No larger cell was tried.", "the_host": {"cells": "3 periodic cells with no surface, chosen from four or five for a low energy and no strong Bragg peak, though so small a cell can be partly ordered or demixed. Learned potentials quenched them from the melt (NEP89, under 1 GPa, at about 200 and 600 K/ps; PET-MAD-S 1.6 at about 1000 K/ps), with springs to keep hot anions from pairing. The learned PET-MAD-S 1.6 annealed each briefly and kept whichever of 550 or more local disturbances, swaps of unlike atoms among them, lowered it, and r²SCAN relaxed it to about zero stress. Such a glass can still settle further, and a deposited film can be more porous, less pure or crystalline.", "atoms_in_a_cell": {"N": 20, "W": 80}, "in_r²SCAN_without_spin": {"density_g_cm3": 17.42, "one_cell's_rough_bulk_modulus_GPa": 300, "states_at_the_Fermi_level_per_eV_and_atom": 0.53, "mean_Bader_charges_e": {"N": -1.56, "W": 0.39}}}, "over_the_voids": {"solution_energy_eV": {"count": 6, "mean": {"r²SCAN": 1.57, "PBEsol": 1.42, "RPBE": 1.74}, "r²SCAN's_range": [-0.33, 2.4], "r²SCAN's_standard_error": 0.46, "methods'_agreement_beyond_0.05_eV": {"on_each_member's_sign": {"agree": 5, "disagree": 0, "too_close_to_tell": 1}, "on_each_pair's_order": {"agree": 12, "disagree": 1, "too_close_to_tell": 2}}}, "barrier_eV": {"count": 6, "mean": {"PBEsol": 2.48, "RPBE": 2.4}, "r²SCAN's_range": [1.82], "r²SCAN's_standard_error": 0.3, "methods'_agreement_beyond_0.05_eV": {"on_each_member's_sign": {"agree": 6, "disagree": 0}, "on_each_pair's_order": {"agree": 13, "disagree": 0, "too_close_to_tell": 2}}}, "top_over_the_element_eV": {"count": 6, "mean": {"r²SCAN": 4.13, "PBEsol": 3.89, "RPBE": 4.13}, "r²SCAN's_range": [1.79], "r²SCAN's_standard_error": 0.68, "methods'_agreement_beyond_0.05_eV": {"on_each_member's_sign": {"agree": 6, "disagree": 0}, "on_each_pair's_order": {"agree": 14, "disagree": 0, "too_close_to_tell": 1}}}}, "voids": [{"cell": 1, "took_the_site_of_a_host_atom": "W", "doubts": ["Some of these results are doubtful; see the notes after them."], "solution_energy_eV": {"r²SCAN": 2.37, "PBEsol": 2.1, "RPBE": 2.33}, "barrier_eV": {"PBEsol": 3.39, "RPBE": 3.41}, "top_over_the_element_eV": {"PBEsol": 5.49, "RPBE": 5.74}, "end_over_start_eV": {"PBEsol": 2.77, "RPBE": 2.81}, "log10_of_the_hop's_rate_per_s": {"100 °C": {"r²SCAN": -33.3, "PBEsol": -32.9, "RPBE": -33.2, "spread": 0.4}, "400 °C": {"r²SCAN": -12.4, "PBEsol": -12.2, "RPBE": -12.4, "spread": 0.2}}, "in_r²SCAN": {"start's_distance_from_the_void_Å": 2.0, "at_the_start": {"neighbours": {"W": {"count": 9, "shortest_Å": 2.56, "mean_Å": 2.71}}, "charge_e": -0.41, "volume_Å³": 16.5, "moment_μB": 0.0, "atoms_near": "W 0.13 -1.97 -1.63; W -0.04 2.52 0.71; W -2.46 0.44 0.84; W 1.89 0.93 -1.65; W -0.35 0.15 2.71; W 2.21 0.28 1.62; W -1.49 -2.11 1.02; W 2.10 -1.88 0.08; W -1.10 0.93 -2.42; N -1.13 -3.20 -0.64; N -0.58 -1.87 2.85"}, "host_atoms_displaced_over_1_Å_at_the_start": {"N": 4, "W": 2}, "rise_in_the_cell's_pressure_on_insertion_GPa": 4.21, "estimated_change_at_a_relaxed_volume_eV": {"solution_energy": -0.28, "barrier": -0.06}, "at_the_top": {"neighbours": {"W": {"count": 8, "shortest_Å": 2.56, "mean_Å": 2.82}}, "charge_e": -0.08, "volume_Å³": 17.7, "moment_μB": 0.0, "atoms_near": "W -0.14 1.02 2.35; W -2.30 -0.90 -0.76; W 0.93 1.59 -1.84; W 2.28 -1.42 -0.41; W 0.59 -1.64 2.20; N 0.93 -2.69 0.43; W 0.26 -1.22 -2.59; W -2.70 1.30 0.78; N -0.49 3.03 -0.93; W -1.08 -3.11 0.39; W -2.61 -0.95 2.20; W -0.95 3.26 1.08"}, "moving_most_across_the_top": "W, 2.6 Å from the guest", "at_the_end": {"neighbours": {"W": {"count": 10, "shortest_Å": 2.5, "mean_Å": 2.84}}, "charge_e": -0.15, "volume_Å³": 16.4, "moment_μB": 0.0}, "jump_Å": 2.49, "neighbours_left_behind": 5, "other_atoms_that_moved_over_1_Å": ["W 1.3", "W 1.0"], "band": [[0.0, 0.0], [0.1, 0.07], [0.2, 0.1], [0.5, 0.55], [0.8, 1.07], [1.1, 2.09], [1.4, 2.92], [2.0, 3.37], [2.3, 3.44], [2.5, 3.34], [2.5, 2.94]], "other_bands'_tops_eV": ["3.63", "5.15 (unfinished)", "2.34 (unfinished)"], "moved_with_spin": false, "rise_in_the_cell's_pressure_from_start_to_top_GPa": 0.45}, "notes_on_the_results": {"doubts": ["Another band, which didn't settle, lay lower."]}}, {"cell": 1, "took_the_site_of_a_host_atom": "W", "solution_energy_eV": {"r²SCAN": 2.01, "PBEsol": 2.0, "RPBE": 2.08}, "barrier_eV": {"r²SCAN": 2.78, "PBEsol": 2.84}, "top_over_the_element_eV": {"r²SCAN": 4.8, "PBEsol": 4.84, "RPBE": 4.64}, "end_over_start_eV": {"r²SCAN": 2.0, "PBEsol": 1.91, "RPBE": 2.0}, "log10_of_the_hop's_rate_per_s": {"100 °C": {"r²SCAN": -24.7, "PBEsol": -25.4, "RPBE": -21.7, "spread": 3.7}, "400 °C": {"r²SCAN": -7.7, "PBEsol": -8.1, "RPBE": -6.1, "spread": 2.0}}, "in_r²SCAN": {"start's_distance_from_the_void_Å": 3.4, "at_the_start": {"neighbours": {"N": {"count": 1, "shortest_Å": 2.46, "mean_Å": 2.46}, "W": {"count": 11, "shortest_Å": 2.62, "mean_Å": 2.98}}, "charge_e": 0.23, "volume_Å³": 16.2, "moment_μB": 0.0}, "host_atoms_displaced_over_1_Å_at_the_start": {"N": 1, "W": 2}, "rise_in_the_cell's_pressure_on_insertion_GPa": 4.52, "estimated_change_at_a_relaxed_volume_eV": {"solution_energy": -0.32, "barrier": -0.35}, "at_the_top": {"neighbours": {"W": {"count": 10, "shortest_Å": 2.76, "mean_Å": 2.9}}, "charge_e": 0.02, "volume_Å³": 17.4, "moment_μB": 0.0, "atoms_near": "W -2.20 1.66 -0.09; W 2.62 0.39 -0.77; N -0.52 2.72 0.34; W -1.80 -2.13 0.00; W 0.31 -1.79 2.15; W 0.98 -0.64 -2.61; W 0.83 -2.71 -0.72; W -2.13 -0.19 2.05; W 0.32 2.50 -1.57; W 2.26 0.25 2.01; W 1.46 2.64 0.90; W 2.92 -1.85 0.74; W 0.22 0.89 3.44"}, "moving_most_across_the_top": "W, 2.9 Å from the guest", "at_the_end": {"neighbours": {"W": {"count": 12, "shortest_Å": 2.68, "mean_Å": 2.91}}, "charge_e": -0.16, "volume_Å³": 16.0, "moment_μB": 0.0}, "jump_Å": 2.55, "neighbours_left_behind": 6, "other_atoms_that_moved_over_1_Å": ["W 2.5", "W 2.4", "N 1.3", "N 1.1", "W 1.0"], "band": [[0.0, 0.0], [0.3, 1.35], [0.6, 2.79], [1.1, 2.88], [1.4, 2.58], [1.6, 2.62], [1.6, 2.78], [2.0, 3.02], [2.4, 2.7], [2.5, 1.94], [2.5, 2.08]], "band's_warnings": ["neb_end_point"], "other_bands'_tops_eV": ["3.87", "4.32 (unfinished)", "4.63 (unfinished)", "6.81 (unfinished)", "6.98 (unfinished)"], "moved_with_spin": false, "rise_in_the_cell's_pressure_from_start_to_top_GPa": 2.06}}, {"cell": 2, "took_the_site_of_a_host_atom": "W", "solution_energy_eV": {"r²SCAN": 2.3, "PBEsol": 2.32, "RPBE": 2.47}, "barrier_eV": {"r²SCAN": 3.4, "PBEsol": 3.18, "RPBE": 3.09}, "top_over_the_element_eV": {"r²SCAN": 5.7, "PBEsol": 5.5, "RPBE": 5.56}, "end_over_start_eV": {"r²SCAN": 1.73, "PBEsol": 1.74, "RPBE": 1.6}, "log10_of_the_hop's_rate_per_s": {"100 °C": {"r²SCAN": -33.1, "PBEsol": -30.0, "RPBE": -28.8, "spread": 4.3}, "400 °C": {"r²SCAN": -12.3, "PBEsol": -10.6, "RPBE": -10.0, "spread": 2.3}}, "host_settled_in_another_run_by_eV": {"r²SCAN": 0.21}, "in_r²SCAN": {"start's_distance_from_the_void_Å": 2.0, "at_the_start": {"neighbours": {"W": {"count": 14, "shortest_Å": 2.84, "mean_Å": 3.03}}, "charge_e": 0.32, "volume_Å³": 16.1, "moment_μB": 0.0, "atoms_near": "W 0.19 -1.38 2.48; W -1.76 2.20 0.50; W 0.37 -2.86 0.14; W 0.50 2.47 -1.44; W 2.77 0.83 -0.29; W -1.79 1.02 -2.15; W -2.10 -2.04 0.68; W -2.04 0.17 2.23; W 0.95 0.33 -2.88; W -0.56 -1.86 -2.37; W 2.50 -1.60 0.97; W 2.11 -1.67 -1.61; W 1.95 0.76 2.54; W 1.35 2.98 0.95; N -1.36 2.03 2.51"}, "host_atoms_displaced_over_1_Å_at_the_start": {"W": 3}, "rise_in_the_cell's_pressure_on_insertion_GPa": 4.28, "estimated_change_at_a_relaxed_volume_eV": {"solution_energy": -0.41, "barrier": -0.12}, "at_the_top": {"neighbours": {"W": {"count": 11, "shortest_Å": 2.47, "mean_Å": 2.87}}, "charge_e": 0.06, "volume_Å³": 15.7, "moment_μB": 0.0, "atoms_near": "W -2.42 0.32 -0.34; W 2.35 0.87 -0.52; W 1.93 -1.71 0.87; W -0.50 -1.35 2.34; W 1.36 0.78 2.42; W 1.55 -1.71 -1.77; W -0.34 2.51 -1.53; W -0.20 -2.96 -0.01; W 0.32 0.38 -2.93; W 0.75 2.97 0.83; W -1.18 -1.81 -2.42; N 1.90 1.64 -2.38; W -2.72 -2.13 0.59; W -2.78 0.39 2.12"}, "moving_most_across_the_top": "W, 2.5 Å from the guest", "at_the_end": {"neighbours": {"N": {"count": 2, "shortest_Å": 2.32, "mean_Å": 2.34}, "W": {"count": 10, "shortest_Å": 2.63, "mean_Å": 2.92}}, "charge_e": 0.3, "volume_Å³": 15.6, "moment_μB": 0.0}, "jump_Å": 2.53, "neighbours_left_behind": 9, "other_atoms_that_moved_over_1_Å": ["W 3.2"], "band": [[0.0, 0.0], [0.1, 1.37], [0.2, 1.57], [0.2, 1.86], [0.2, 2.19], [0.1, 2.3], [0.6, 3.37], [1.1, 2.75], [1.4, 2.31], [2.0, 2.68], [2.5, 1.78]], "other_bands'_tops_eV": ["6.82 (unfinished)"], "moved_with_spin": false, "rise_in_the_cell's_pressure_from_start_to_top_GPa": 0.71}}, {"cell": 2, "took_the_site_of_a_host_atom": "N", "solution_energy_eV": {"r²SCAN": 2.4, "PBEsol": 2.4, "RPBE": 2.51}, "barrier_eV": {"r²SCAN": 1.82, "PBEsol": 1.69, "RPBE": 1.64}, "top_over_the_element_eV": {"r²SCAN": 4.21, "PBEsol": 4.09, "RPBE": 4.15}, "end_over_start_eV": {"r²SCAN": 0.58, "PBEsol": 0.46, "RPBE": 0.57}, "log10_of_the_hop's_rate_per_s": {"100 °C": {"r²SCAN": -11.6, "PBEsol": -10.0, "RPBE": -9.3, "spread": 2.3}, "400 °C": {"r²SCAN": -0.4, "PBEsol": 0.5, "RPBE": 0.9, "spread": 1.3}}, "in_r²SCAN": {"start's_distance_from_the_void_Å": 1.2, "at_the_start": {"neighbours": {"N": {"count": 1, "shortest_Å": 2.53, "mean_Å": 2.53}, "W": {"count": 10, "shortest_Å": 2.67, "mean_Å": 2.95}}, "charge_e": 0.01, "volume_Å³": 17.4, "moment_μB": 0.0}, "host_atoms_displaced_over_1_Å_at_the_start": {"N": 2, "W": 1}, "rise_in_the_cell's_pressure_on_insertion_GPa": 4.91, "estimated_change_at_a_relaxed_volume_eV": {"solution_energy": -0.37, "barrier": -0.12}, "at_the_top": {"neighbours": {"N": {"count": 1, "shortest_Å": 2.22, "mean_Å": 2.22}, "W": {"count": 8, "shortest_Å": 2.54, "mean_Å": 2.9}}, "charge_e": 0.17, "volume_Å³": 17.3, "moment_μB": 0.0}, "moving_most_across_the_top": "the guest", "at_the_end": {"neighbours": {"W": {"count": 9, "shortest_Å": 2.58, "mean_Å": 2.77}}, "charge_e": -0.32, "volume_Å³": 17.2, "moment_μB": 0.0}, "jump_Å": 2.76, "neighbours_left_behind": 7, "other_atoms_that_moved_over_1_Å": ["W 2.3"], "band": [[0.0, 0.0], [0.1, 0.63], [0.3, 1.46], [0.3, 1.42], [0.5, 1.28], [0.5, 1.32], [0.4, 1.34], [1.4, 1.92], [2.3, 1.52], [2.7, 0.9], [2.8, 0.54]], "other_bands'_tops_eV": ["1.95", "3.23 (unfinished)", "3.60 (unfinished)", "3.99 (unfinished)", "4.27 (unfinished)", "4.71 (unfinished)"], "moved_with_spin": false, "rise_in_the_cell's_pressure_from_start_to_top_GPa": 0.73}}, {"cell": 3, "doubts": ["Some of these results are doubtful; see the notes after them."], "solution_energy_eV": {"r²SCAN": 0.68, "PBEsol": 0.49, "RPBE": 1.06}, "barrier_eV": {"r²SCAN": 1.84, "PBEsol": 1.63, "RPBE": 1.63}, "top_over_the_element_eV": {"r²SCAN": 2.52, "PBEsol": 2.12, "RPBE": 2.69}, "end_over_start_eV": {"r²SCAN": 0.37, "PBEsol": 0.44, "RPBE": 0.31}, "log10_of_the_hop's_rate_per_s": {"100 °C": {"r²SCAN": -11.9, "PBEsol": -9.2, "RPBE": -9.1, "spread": 2.8}, "400 °C": {"r²SCAN": -0.6, "PBEsol": 0.9, "RPBE": 1.0, "spread": 1.6}}, "host_settled_in_another_run_by_eV": {"r²SCAN": 0.76}, "in_r²SCAN": {"start's_distance_from_the_void_Å": 2.2, "at_the_start": {"neighbours": {"N": {"count": 2, "shortest_Å": 2.27, "mean_Å": 2.4}, "W": {"count": 8, "shortest_Å": 2.62, "mean_Å": 2.84}}, "charge_e": 0.37, "volume_Å³": 15.8, "moment_μB": 0.0, "atoms_near": "N 2.27 -0.07 -0.07; N 0.70 1.71 1.73; W -0.61 -2.54 0.25; W -1.02 2.36 0.79; W -0.22 -1.01 -2.63; W -2.49 -0.48 1.33; W -0.22 1.95 -2.13; W 2.03 -1.97 -0.75; W -2.53 0.84 -1.23; W 2.16 1.98 0.33; N 1.80 1.94 -1.78; N -2.87 1.55 0.60; N -0.94 -2.67 -1.75; W -0.75 -1.50 3.08"}, "host_atoms_displaced_over_1_Å_at_the_start": {"N": 3, "W": 2}, "rise_in_the_cell's_pressure_on_insertion_GPa": 2.54, "estimated_change_at_a_relaxed_volume_eV": {"solution_energy": -0.07, "barrier": -0.03}, "at_the_top": {"neighbours": {"N": {"count": 1, "shortest_Å": 2.33, "mean_Å": 2.33}, "W": {"count": 9, "shortest_Å": 2.61, "mean_Å": 2.94}}, "charge_e": 0.3, "volume_Å³": 17.4, "moment_μB": 0.0, "atoms_near": "N 2.30 0.11 0.34; W -0.29 -2.48 0.77; W -0.08 2.21 -1.54; W -0.87 2.46 1.07; N -0.74 -2.37 -1.45; W 2.24 -1.82 -0.25; W -2.64 0.94 -0.79; W -2.32 -0.26 1.82; N 0.76 1.94 2.15; W -1.06 -0.76 -2.82; N 1.89 2.14 -1.31; W 2.21 2.15 0.78; W -2.60 -1.79 -0.84; N -1.69 1.28 -2.52; N -2.73 1.73 1.09"}, "moving_most_across_the_top": "N, 6.9 Å from the guest", "at_the_end": {"neighbours": {"N": {"count": 1, "shortest_Å": 2.25, "mean_Å": 2.25}, "W": {"count": 10, "shortest_Å": 2.84, "mean_Å": 3.07}}, "charge_e": 0.42, "volume_Å³": 17.8, "moment_μB": 0.0}, "jump_Å": 2.32, "neighbours_left_behind": 5, "other_atoms_that_moved_over_1_Å": ["W 2.8", "W 2.3", "N 1.7", "N 1.6"], "band": [[0.0, 0.0], [0.1, 0.58], [0.2, 1.36], [0.6, 1.33], [0.5, 1.95], [0.6, 1.3], [1.0, 1.05], [1.7, 0.5], [2.2, 0.35], [2.2, 0.28], [2.3, 0.3]], "band's_warnings": ["neb_end_point"], "other_bands'_tops_eV": ["2.03", "2.03", "3.28 (unfinished)", "3.65 (unfinished)"], "moved_with_spin": false, "rise_in_the_cell's_pressure_from_start_to_top_GPa": 0.43}, "notes_on_the_results": {"doubts": ["The motion across the top is chiefly that of other atoms, so the barrier of the hopping atom's own step may differ."]}}, {"cell": 3, "solution_energy_eV": {"r²SCAN": -0.33, "PBEsol": -0.81, "RPBE": -0.03}, "barrier_eV": {"r²SCAN": 2.12, "PBEsol": 2.13, "RPBE": 2.05}, "top_over_the_element_eV": {"r²SCAN": 1.79, "PBEsol": 1.32, "RPBE": 2.02}, "end_over_start_eV": {"r²SCAN": 1.18, "PBEsol": 1.24, "RPBE": 1.2}, "log10_of_the_hop's_rate_per_s": {"100 °C": {"r²SCAN": -15.7, "PBEsol": -15.9, "RPBE": -14.8, "spread": 1.1}, "400 °C": {"r²SCAN": -2.7, "PBEsol": -2.8, "RPBE": -2.2, "spread": 0.6}}, "in_r²SCAN": {"start's_distance_from_the_void_Å": 1.2, "at_the_start": {"neighbours": {"W": {"count": 9, "shortest_Å": 2.73, "mean_Å": 2.9}}, "charge_e": 0.01, "volume_Å³": 18.1, "moment_μB": 0.0}, "host_atoms_displaced_over_1_Å_at_the_start": {"N": 8, "W": 4}, "rise_in_the_cell's_pressure_on_insertion_GPa": 2.43, "estimated_change_at_a_relaxed_volume_eV": {"solution_energy": -0.09, "barrier": -0.05}, "at_the_top": {"neighbours": {"W": {"count": 10, "shortest_Å": 2.61, "mean_Å": 2.93}}, "charge_e": -0.17, "volume_Å³": 18.3, "moment_μB": 0.0, "atoms_near": "W 0.03 1.50 2.14; W -2.28 0.15 -1.30; W 2.27 -1.48 -0.72; W 2.24 1.71 0.29; W -0.69 -2.55 -1.01; W 0.63 -2.27 1.62; W 0.61 -0.37 -2.82; W -2.44 1.60 1.03; N 1.01 -2.26 -2.08; W -0.39 3.24 -0.29; N 3.23 -0.07 0.60; N -0.55 2.57 -2.11; W -1.16 -0.62 3.21"}, "moving_most_across_the_top": "W, 2.6 Å from the guest", "at_the_end": {"neighbours": {"W": {"count": 12, "shortest_Å": 2.66, "mean_Å": 3.05}}, "charge_e": 0.01, "volume_Å³": 17.7, "moment_μB": 0.0}, "jump_Å": 2.4, "neighbours_left_behind": 4, "other_atoms_that_moved_over_1_Å": ["W 2.6", "N 1.9", "W 1.0"], "band": [[0.0, 0.0], [0.1, 0.67], [0.1, 0.64], [0.2, 0.64], [1.1, 1.07], [1.6, 1.51], [1.8, 2.04], [2.1, 1.82], [2.3, 1.63], [2.4, 1.43], [2.4, 1.0]], "other_bands'_tops_eV": ["2.04", "3.32 (unfinished)"], "moved_with_spin": false, "rise_in_the_cell's_pressure_from_start_to_top_GPa": 0.62}}], "run_times": ["a search for paths on the learned potential PET-MAD-S 1.6 (101 atoms): 4,074 s on 16 vCPUs (AMD EPYC).", "r²SCAN relaxations and elastic bands in our DFT code, for a guest in a void, 19 runs (101 atoms): 11 to 137 s each on one H100.", "searches for saddles and their ends with a learned potential, and not DFT, 8 runs (101 atoms): 35 to 129 s each on one shared H100.", "a search for paths on the learned potential PET-MAD-S 1.6, 4 runs (101 atoms): 491 to 2,670 s each on 4 vCPUs (AMD EPYC).", "searches for lower electronic states, and single points in r²SCAN, PBEsol and RPBE, in our DFT code, 7 runs (100 to 101 atoms): 31 to 108 s each on one H100.", "r²SCAN relaxation of an element's crystal in our DFT code (1 atoms): 19 s on 8 vCPUs (AMD EPYC).", "PBEsol relaxation of an element's crystal in our DFT code (1 atoms): 16 s on 8 vCPUs (AMD EPYC).", "RPBE relaxation of an element's crystal in our DFT code (1 atoms): 20 s on 8 vCPUs (AMD EPYC).", "searches for lower electronic states, and single points in r²SCAN, PBEsol and RPBE, in our DFT code, 3 runs (100 atoms): 28 to 32 s each on one H200."]}